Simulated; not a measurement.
{"formula": "Y2Pt4AuGe3", "space_group": "P-4m2", "property": "optical response and colour of a metal", "method": {"name": "r²SCAN", "program": "dft", "known_error": "In our tests on 21 metals, its reflectance near 633 nm missed the measured one by 4 percentage points in the median, but by 19 to 28 in copper, TiN and AuAl₂, and in an earlier test by 38 in VN."}, "notes": ["The spectrum is that of independent particles, without local fields or spin–orbit coupling. The free electrons' damping isn't calculated, but taken as 0.1 eV. The transitions between bands are smeared by 0.1 eV, and their lifetimes, which would smooth peaks and dips, are left out.", "A reflectance is a flat surface's at normal incidence, and the colour is that of its mirror reflection in daylight. They and ε are means over polarisations. The film is free-standing and has that mean ε, and the sunlight is AM1.5G. The sphere is far smaller than the wavelength, and a value for a range is a mean over photon energy. The dip is the lowest clear local minimum from 390 to 750 nm, and its place is only rough.", "The lowest plasmon is taken as the first energy at which ε₁ rises through zero with an ε₂ under 2, or under 5 if that zero is sharp. The strongest peak of energy loss can lie far higher. Over 8 eV ε₁ often grazes zero, so the plasmon can be many eV wide, and another zero could have counted. Its energy hasn't been tested against measurement."], "structure": {"cell": {"a": 4.029, "c": 11.47}, "sites": [["Y", "2g", 0, 0.5, 0.2518], ["Pt", "1a", 0, 0, 0], ["Pt", "1b", 0.5, 0.5, 0], ["Pt", "2g", 0, 0.5, 0.6625], ["Au", "1c", 0.5, 0.5, 0.5], ["Ge", "1d", 0, 0, 0.5], ["Ge", "2g", 0, 0.5, 0.8687]], "relaxed_in": "r²SCAN", "starting_structure": "a calculated one from the Alexandria database"}, "values": {"unscreened_plasma_energy_of_free_electrons_eV": 4.02, "least_unscreened_plasma_energy_over_polarisations_eV": 2.95, "polarisation_of_plasmon_and_onset": "across c", "lowest_plasmon_eV": 15.56, "interband_onset_eV": null, "reflectance_percent": {"450 nm": 42, "550 nm": 40, "633 nm": 51, "650 nm": 55}, "permittivity_at_633_nm": {"ε1": -3.4, "ε2": 10}, "dip_in_reflectance": {"wavelength_nm": 480, "reflectance_percent": 39}, "interband_ε2": {"0.5 eV": 90, "0.75 eV": 47, "1 eV": 26, "1.25 eV": 20, "1.5 eV": 19, "2 eV": 9.7, "3 eV": 12, "5 eV": 7.8}, "plasmonic_quality_−ε1/ε2_at_633_nm": 0.33, "colour_CIELAB": {"L*": 71, "a*": 7, "b*": 1, "C*": 7}, "sunlight_absorbed_by_an_opaque_piece_percent": 43, "daylight_through_a_10_nm_film_percent": 40, "width_of_hyperbolic_range_eV": 0.0, "absorption_of_a_small_sphere_in_water_um2_per_um3": {"400 to 700 nm": 19, "700 to 1350 nm": 6.5}, "mean_interband_ε2_from_800_to_2500_nm": 35}, "ground_state": {"method": "r²SCAN", "program": "dft", "energy_above_hull_meV_per_atom": 68, "magnetic_order": "none"}, "notes_on_the_results": {"notes": ["The free electrons' plasma energy is 4.02 eV (4.5 across c and 3.0 along c). The plasmon is given for light polarised across c, where the crystal conducts best. That polarisation's ε₁ first rises through zero at 2.14 eV, but with an ε₂ of 9.1 that is too damped to count as a plasmon. The lowest zero that is sharp, or has little loss, is the plasmon at 15.56 eV.", "Up to 8 eV, the mean ε₂ of the transitions between bands has a local peak of 13 at 2.9 eV. For light polarised across c, the ε₂ of the transitions between bands is already over 1 at 0.3 eV, the lowest energy that is looked at, so no onset is given. A clear window, in which it stays under 1 just above the plasmon, is looked for only where the plasmon lies under 5 eV.", "Between 0.5 and 5 eV, a small sphere of it in water absorbs with its most prominent peak at 2.04 eV, where its cross-section for each volume is 22 μm² per μm³ and ε is −1.8 + 9.1i for the polarisation that absorbs most. By 5 eV that cross-section has risen further, to 58. The sphere's plasmon needs ε₁ near −3.5 and a small ε₂.", "From 3.75 eV to 4.66 eV, ε₁ is negative for one polarisation and positive for another, and that is the widest of several such stretches. But to count as hyperbolic it has to be larger in size than ε₂ in both, and no such range is 0.05 eV wide. Within that stretch it comes nearest at 4.40 eV, where ε is 1.1 + 9.0i across c and −1.8 + 11i along c."]}, "run_times": {"this_property": ["r²SCAN single point with independent-particle optics (10 atoms, 324 k-points, 162-point k-mesh for the optics, 165 bands, k·p interpolation between the k-points): 2.8 min on 4 vCPUs (Intel Xeon)."]}}